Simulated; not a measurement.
{"formula": "Co3Sn4", "space_group": "C2/m", "property": "phonon spectrum", "method": {"name": "harmonic phonons by finite displacements in r²SCAN", "program": "The DFT code for the forces and phonopy 4.13 for the interpolation, with our own scripts for the force constants and sums"}, "notes": ["The force constants are from frozen waves at 14 distinct wavevectors, on a superlattice that is at least 10 Å across.", "The electrons are smeared by 0.15 eV, which weakens any anomaly that comes from the Fermi surface.", "The zone's boundary is listed only where a wave doubles the cell.", "The k-points can move a metal's low modes far: in our tests a denser mesh raised one by half in one metal, and made a large imaginary one real in another.", "The dispersion's lines are in the reciprocal axes of the conventional cell, and run from Γ up to the wave that doubles the primitive cell. A point with * is interpolated, which is least sure for the lowest branches, and can make a real mode imaginary. A mode with * that lies below the lowest calculated one may be the interpolation's own error.", "r²SCAN can invent an imaginary mode in a magnetic metal: in our test it gave a stable ferromagnet (hcp Co) a large one, in two programs.", "A negative frequency is an imaginary one.", "Wavevectors q are in the reciprocal axes of the conventional cell.", "The values leave out spin–orbit coupling.", "The remaining notes are on the crystal's structure and ground state.", "r²SCAN puts the magnetic metals Cr, Fe and Co too low in energy beside many of their compounds, so one that has been made can seem unstable, most of all where that element is among its competing phases. r²SCAN puts grey tin, the reference for Sn, about 0.1 eV per atom too far below white tin, the metal (against the real difference in Mehl et al., arXiv:2010.07168). So a metal's formation energy can be about 0.1 eV too high for each Sn atom, as our fit to measured intermetallics also finds, with a wide scatter. That changes its energy above the hull only where elemental Sn is a competing phase.", "r²SCAN can give a metal moments that are too large, or that the real one lacks, and can choose the wrong order."], "caution": "Some of these results are doubtful; see the notes after them.", "structure": {"cell": {"a": 12.385, "b": 3.99, "c": 5.271, "beta": 105.34}, "sites": [["Co", "2a", 0, 0, 0], ["Co", "4i", 0.2205, 0, 0.3632], ["Sn", "4i", 0.1692, 0, 0.8276], ["Sn", "4i", 0.4346, 0, 0.6961]], "relaxed_in": "r²SCAN", "starting_structure": "a calculated one from the Alexandria database"}, "values": {"has_imaginary_modes": null, "most_imaginary_frequency_cm-1": null, "most_imaginary_at": null, "highest_frequency_cm-1": null, "optical_frequencies_at_gamma_cm-1": null, "frequencies_at_zone_boundary_cm-1": null, "dispersion_cm-1": null, "density_of_states": null, "mean_frequency_cm-1": null, "zero_point_energy_meV_per_atom": null, "vibrational_entropy_J_per_K_mol_atoms": null, "isochoric_heat_capacity_J_per_K_mol_atoms": null}, "ground_state": {"method": "r²SCAN", "program": "dft", "energy_above_hull_meV_per_atom": 70, "magnetic_order": "antiferromagnetic"}, "notes_on_the_results": {"notes": ["Harmonic force constants are symmetric, but those from this crystal's frozen waves depart from that by up to 4.6 eV/Å², where under 0.01 is usual. So the waves' forces are unsound, perhaps because the electrons didn't keep one state as the atoms moved, and they don't show whether the crystal would distort. None of the spectrum's numbers counts as a value.", "The imaginary modes weren't calculated again with more k-points, although too few can make one where the bands are steep.", "There are imaginary modes at 11 of the 14 wavevectors that were calculated. The lowest calculated mode is 539i cm⁻¹ at q = (1/4, 1/4, 0). It has 88% of its kinetic energy on Co and 12% on Sn, and moves the atoms mostly along b. Co moves furthest.", "The sums over the modes don't count as values, since they need every mode to be real. With every imaginary mode, which is 8.4% of all, taken as a real one of the same size, the sums over the zone give a mean frequency of 158 cm⁻¹, a zero-point energy of 29.3 meV per atom, and at 298 K an entropy of 35.8 and a heat capacity of 23.5 J/(K·mol of atoms).", "The forces are those of its calculated antiferromagnetic order at 0 K."], "on_the_method": {"known_error": "This calculation's forces are unsound, so the errors that the method had in our tests don't apply to it."}}, "run_times": {"this_property": ["r²SCAN single point, 65 runs (spin-polarised): from 76 s (14 atoms, 480 k-points) to 26 min (28 atoms, 240 k-points) on 16 vCPUs, summing to 7.4 h.", "r²SCAN single point, 70 runs (56 atoms, 120 k-points, spin-polarised): 6.3 to 37 min each on 32 vCPUs (Intel Xeon), summing to 17 h.", "phonopy, phonon spectrum and thermal properties from given force constants (7 atoms): 2 s on 4 vCPUs (Intel Xeon).", "phonopy, phonon density of states from given force constants (7 atoms): 1 s on 4 vCPUs (Intel Xeon).", "phonopy, phonon dispersion from given force constants (7 atoms): 1 s on 4 vCPUs (Intel Xeon).", "Together these used 672 vCPU-hours."]}}